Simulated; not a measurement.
{"formula": "Na4Li2SnO5", "space_group": "I4mm", "property": "refractive index and optical absorption", "method": {"name": "r²SCAN by independent particles, moved to HSE06's gap, without excitons, local fields, phonons or spin–orbit coupling", "program": "dft", "known_error": "In our tests on 54 crystals with direct gaps over 1.2 eV, it missed the refractive index measured below the gap by 3% on average, while Abbe numbers were about a quarter too high, and absorption near the edge was often only half the measured."}, "notes": ["The remaining notes are on the crystal's structure and ground state.", "The gap in r²SCAN is typically 20 to 30% too narrow, by our tests."], "values": {"refractive_index_at_long_wavelengths": 1.71, "electronic_permittivity": 2.91, "refractive_index_at_589_nm": 1.74, "refractive_index_at_589_nm_by_polarisation": {"across c": 1.75, "along c": 1.72}, "birefringence_at_long_wavelengths": 0.031, "birefringence_at_589_nm": 0.036, "abbe_number": 30, "onset_of_direct_absorption_at_1_per_μm_eV": 4.46, "onset_above_band_gap_eV": 0.44, "onset_of_direct_absorption_at_10_per_μm_eV": 4.78, "direct_absorption_at_589_nm_per_μm": 0, "efficiency_of_an_ideal_solar_cell_0.5_μm_thick_by_direct_absorption_percent": 0.0}, "structure": {"cell": {"a": 7.25, "c": 5.231}, "sites": [["Na", "8c", 0.2007, 0.2007, 0], ["Li", "4b", 0, 0.5, 0.1246], ["Sn", "2a", 0, 0, 0.4401], ["O", "2a", 0, 0, 0.8173], ["O", "8d", 0.2818, 0, 0.3496]], "relaxed_in": "r²SCAN", "starting_structure": "a calculated one, made by putting other elements into a structure from the Materials Project or the Crystallography Open Database and relaxing it with the learned potential PET-OMat"}, "ground_state": {"method": "r²SCAN", "program": "dft", "energy_above_hull_meV_per_atom": 25, "magnetic_order": "none"}, "notes_on_the_results": {"notes": ["Every transition is moved up by 1.06 eV, which makes the least direct gap 4.02 eV, as in HSE06. That is also its band gap.", "The transition across r²SCAN's least direct gap, at Γ, is forbidden or nearly so: its Kane energy 2|p|²/m is under 0.01 eV. The first transition at that point whose mean Kane energy is 1 eV or more lies 0.43 eV higher.", "Direct absorption that is under 1 per μm, but can still matter in a thick piece, begins at the least direct gap of 4.02 eV.", "The polarisations' onsets lie close together: their spread, from where one reaches 1 per μm to where all do, is 0.08 eV.", "Up to 11 eV, the mean ε₂, smoothed by 0.1 eV, has peaks of 2.8 at 6.2 eV, 3.5 at 8.4 eV and 3.1 at 9.7 eV.", "The onsets share the error of HSE06's gap. In our tests on crystals other than halides to which it gave 4 to 6 eV, HSE06 missed 14 measured band gaps by 0.4 eV on average, nearly always too narrow, and 28 edges of absorption by as much, either way."]}, "run_times": {"this_property": ["HSE06 single point with band energies (12 atoms, 5×5×5 k-mesh, bands at 5 k-points): 42 s on 16 vCPUs (Intel Xeon).", "r²SCAN single point with independent-particle optics (12 atoms, 160 k-points, 80-point k-mesh for the optics, 76 bands, k·p interpolation between the k-points): 30 s on 4 vCPUs (Intel Xeon).", "r²SCAN single point with independent-particle optics (12 atoms, 160 k-points, 1 k-point for the optics, 19 empty bands): 12 s on 4 vCPUs (Intel Xeon).", "Together these used 14 vCPU-minutes."]}}